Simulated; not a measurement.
{"formula": "CaHPO4", "space_group": "P1", "property": "refractive index and optical absorption", "method": {"name": "r²SCAN by independent particles, moved to HSE06's gap, without excitons, local fields, phonons or spin–orbit coupling", "program": "dft", "known_error": "In our tests on 54 crystals with direct gaps over 1.2 eV, it missed the refractive index measured below the gap by 3% on average, while Abbe numbers were about a quarter too high, and absorption near the edge was often only half the measured."}, "notes": ["The onsets share the error of HSE06's gap. In our tests on 19 crystals other than halides to which it gave over 6 eV, HSE06 missed the measured gap, mostly an edge of absorption, by 0.65 eV on average, and was usually too narrow.", "The remaining notes are on the crystal's structure and ground state.", "The gap in r²SCAN is typically 20 to 30% too narrow, by our tests."], "caution": "The crystal's structure or ground state is in some doubt; see the notes after the results.", "values": {"refractive_index_at_long_wavelengths": 1.62, "electronic_permittivity": 2.63, "refractive_index_at_589_nm": 1.63, "refractive_index_at_589_nm_by_polarisation": {"at 45° from c": 1.62, "at 46° from c": 1.64, "at 44° from a": 1.65}, "birefringence_at_long_wavelengths": 0.027, "birefringence_at_589_nm": 0.027, "abbe_number": 80, "onset_of_direct_absorption_at_1_per_μm_eV": 8.2, "onset_above_band_gap_eV": 0.82, "onset_of_direct_absorption_at_10_per_μm_eV": 8.88, "direct_absorption_at_589_nm_per_μm": 0, "efficiency_of_an_ideal_solar_cell_0.5_μm_thick_by_direct_absorption_percent": 0.0}, "measured": ["Measured on CaHPO4 (monetite, P-1): refractive index 1.614 (at 589 nm, single listed index)."], "structure": {"cell": {"a": 6.63, "b": 6.913, "c": 7.003, "alpha": 75.92, "beta": 83.64, "gamma": 88.43}, "sites": [["Ca", "1a", 0, 0, 0], ["Ca", "1a", 0.1229, 0.4108, 0.5453], ["Ca", "1a", 0.395, 0.8995, 0.6055], ["Ca", "1a", 0.7236, 0.5485, 0.939], ["H", "1a", 0.3056, 0.2559, 0.218], ["H", "1a", 0.5622, 0.7005, 0.2961], ["H", "1a", 0.6759, 0.2366, 0.8138], ["H", "1a", 0.8261, 0.1736, 0.3173], ["P", "1a", 0.1833, 0.5012, 0.986], ["P", "1a", 0.5034, 0.9983, 0.0608], ["P", "1a", 0.6124, 0.4059, 0.4768], ["P", "1a", 0.9389, 0.9171, 0.5476], ["O", "1a", 0.0389, 0.6697, 0.0111], ["O", "1a", 0.0494, 0.0586, 0.6408], ["O", "1a", 0.0682, 0.3559, 0.9012], ["O", "1a", 0.0823, 0.7486, 0.5205], ["O", "1a", 0.2293, 0.3877, 0.2053], ["O", "1a", 0.3497, 0.9857, 0.9214], ["O", "1a", 0.3826, 0.5702, 0.8622], ["O", "1a", 0.4075, 0.0442, 0.252], ["O", "1a", 0.444, 0.2551, 0.5583], ["O", "1a", 0.5018, 0.6173, 0.4319], ["O", "1a", 0.6444, 0.816, 0.1], ["O", "1a", 0.6621, 0.177, 0.9615], ["O", "1a", 0.7299, 0.3813, 0.2838], ["O", "1a", 0.7374, 0.8486, 0.6676], ["O", "1a", 0.7601, 0.4045, 0.6313], ["O", "1a", 0.8982, 0.0382, 0.3293]], "relaxed_in": "r²SCAN", "starting_structure": "a calculated one from the Materials Project"}, "ground_state": {"method": "r²SCAN", "program": "dft", "energy_above_hull_meV_per_atom": 0, "magnetic_order": "none"}, "notes_on_the_results": {"notes": ["Every transition is moved up by 1.16 eV, which makes the least direct gap 7.38 eV, as in HSE06. That is also its band gap.", "The transition across r²SCAN's least direct gap, at Γ, is weak: its Kane energy 2|p|²/m is 0.04 eV, as a mean over polarisations. The first transition at that point whose mean Kane energy is 1 eV or more lies 1.37 eV higher.", "Direct absorption that is under 1 per μm, but can still matter in a thick piece, begins at the least direct gap of 7.38 eV.", "Some polarisation reaches 1 per μm at 8.08 eV, and at 8.42 eV all of them do, a spread of 0.34 eV. The first polarisation lies at 38° from c and the last at 44° from b, 77° apart.", "Up to 14 eV, the mean ε₂, smoothed, has a peak of 3.4 at 11.3 eV.", "The remaining notes are on the crystal's structure and ground state.", "Learned potentials relaxed some other structures of this formula and put them higher, and DFT didn't calculate them, so one may still be lower."]}, "run_times": {"this_property": ["HSE06 single point with band energies (28 atoms, 3×3×3 k-mesh, bands at 7 k-points): 44 s on 16 vCPUs (AMD EPYC).", "r²SCAN single point with independent-particle optics, 2 runs (28 atoms, 60 k-points): 26 s (1 k-point for the optics, 72 empty bands) and 7.0 min (97 empty bands) on 16 vCPUs (AMD EPYC).", "Together these used 2.2 vCPU-hours."]}}